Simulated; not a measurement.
{"formula": "Ba5SrO6", "space_group": "C2/m", "property": "relaxed structure and formation energy", "method": {"name": "r²SCAN", "program": "dft", "known_error": "On oxides and halides in our tests, it missed measured formation enthalpies by 0.07 eV per atom and volumes by 1% on average. Its competing phases and elements may have used any of our builds. Put on one zero, their energies agreed within 0.13 meV per atom in nine of ten, but about one magnetic run in fifty ended in another state."}, "notes": ["A learned potential took the relaxation's first steps, and DFT finished it. No distortion of lower symmetry was looked for, except any that an order of spins or orbitals brings, so the crystal may be unstable against one.", "The hull is built from a list of measured and predicted phases of these elements, in the same method. Most of those were relaxed by a learned potential and then loosely by DFT, which in a few left the potential's cell as it was.", "A label such as Ba1 counts that element's sites, in the structure's order.", "The formation energy is relative to bcc Ba, fcc Sr (ferromagnetic in r²SCAN, unlike the real metal; the moments lower that metal by about 8 meV per Sr atom) and O₂ molecules.", "Our list of phases has no other structure of this formula, so none was compared.", "The gap in r²SCAN is typically 20 to 30% too narrow, by our tests."], "values": {"formation_energy_eV_per_atom": -2.783, "energy_above_hull_meV_per_atom": 13, "cohesive_energy_eV_per_atom": 5.2, "band_gap_eV": 2.52, "gap_is_direct": true, "least_direct_gap_eV": 2.52, "density_g_per_cm3": 5.85, "volume_Å3_per_atom": 20.59, "magnetic_order": "none", "dimensions_of_bonding": 3, "is_polar": false, "nearest_neighbours_Å": {"Sr–O": 2.65, "Ba–O": 2.71}, "neighbours": {"Ba1": "6 O (4 at 2.73 and 2 at 2.83 Å) [BaO₆ octahedron, angles 86 to 94°]", "Ba2": "6 O (2 at 2.71, 2 at 2.73 and 2 at 2.85 Å) [BaO₆ octahedron]", "Ba3": "6 O (2 at 2.75 and 4 at 2.76 Å) [BaO₆ octahedron]", "Sr": "6 O at 2.65 Å [SrO₆ octahedron]", "O1": "1 Sr at 2.65 Å and 5 Ba (2 at 2.71, 2 at 2.76 and 1 at 2.83 Å)", "O2": "1 Sr at 2.65 Å and 5 Ba at 2.73 to 2.85 Å"}, "shortest_distances_of_other_pairs_Å": {"Ba–Ba": 3.83, "Ba–Sr": 3.86}, "lowest_mixture_of_other_formulas": [{"formula": "BaO", "space_group": "Fm-3m", "share_of_atoms": 0.833, "formation_energy_eV_per_atom": -2.759, "structure_is_from": "the Materials Project"}, {"formula": "SrO", "space_group": "Fm-3m", "share_of_atoms": 0.167, "formation_energy_eV_per_atom": -2.976, "structure_is_from": "the Materials Project"}], "energy_above_that_mixture_meV_per_atom": 13}, "structure": {"cell": {"a": 6.717, "b": 11.636, "c": 6.706, "beta": 109.49}, "sites": [["Ba", "2a", 0, 0, 0], ["Ba", "4g", 0, 0.3355, 0], ["Ba", "4h", 0, 0.1672, 0.5], ["Sr", "2d", 0, 0.5, 0.5], ["O", "4i", 0.2611, 0, 0.7452], ["O", "8j", 0.2415, 0.3398, 0.7439]], "relaxed_in": "r²SCAN", "before_relaxation": {"source": "a calculated one from the Alexandria database", "space_group": "C2/m", "cell": {"a": 6.787, "b": 11.796, "c": 6.778, "beta": 109.22}, "sites": [["Ba", "2a", 0, 0, 0], ["Ba", "4g", 0, 0.3359, 0], ["Ba", "4h", 0, 0.167, 0.5], ["Sr", "2d", 0, 0.5, 0.5], ["O", "4i", 0.2608, 0, 0.7455], ["O", "8j", 0.2416, 0.3397, 0.7438]]}}, "notes_on_the_results": {"notes": ["Through their 6 O, Ba1 and Ba2 each share edges with 10 Ba and 2 Sr, and corners with 4 Ba (Ba–O–Ba 176°) and 2 Sr. Through its 6 O, Ba3 shares edges with 9 Ba and 3 Sr, and corners with 6 Ba (Ba–O–Ba 176°). Through its 6 O, Sr shares edges with 12 Ba, and corners with 6 Ba.", "The relaxed crystal is itself among the listed phases, one from Alexandria.", "No moments survive from a start with parallel spins.", "The band gap is direct, at the zone-boundary point k = (0, 1, 0). Here k is in the reciprocal axes of the conventional cell."]}, "run_times": {"relaxation_and_ground_state": ["The learned potential PET-MAD, first guess at the structure, which DFT may not use (12 atoms): 12 s on 4 vCPUs (AMD EPYC).", "r²SCAN single point, 2 runs (12 atoms): 8 s (36 k-points, spin-polarised) and 17 s (180 k-points) on 4 vCPUs.", "r²SCAN relaxation (12 atoms, 36 k-points, 4 steps): 8 s on 4 vCPUs (AMD EPYC 9R45).", "r²SCAN single point with band energies, 2 runs (12 atoms, 36 k-points): 5 s (bands at 13 k-points) and 14 s (bands at 68 k-points) on 4 vCPUs.", "Together these used 4.3 vCPU-minutes."]}}